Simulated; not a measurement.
{"material": "amorphous SiO₂/largely crystalline HfO₂ with an oxide layer of 75% Dy and 25% Lu", "family": "dipole layers between amorphous silica and largely crystalline hafnia", "design": {"dopant": "Dy", "codopant": "Lu", "share": 25}, "added_cations_1e14_per_cm2": {"Dy": 5.44, "Lu": 1.81}, "method": "Learned potentials made this structure. NEP89 quenched the two films, and PET-MAD relaxed them, and then, with every mass set to 25 u, melted the middle of the stack at 5000 K, held it at 3200 K for 4.5 ps, cooled it to 1400 K in 9 ps and then to 100 K, and relaxed it. r²SCAN in our DFT code at 500 eV (PAW, Γ point, dipole correction) then relaxed it for up to 12 steps, towards 0.12 eV/Å. Atoms tagged 0 stayed where the potentials put them, and those tagged 2 moved as one body. The undoped stacks' and crystalline oxides' values were calculated beforehand in our DFT code, with the same PAW files. A threshold shift is the vacuum step of a blank, which is the same stack with a layer of HfO₂, less this stack's. The learned potential is poor for open 4f shells, so it melted Y in place of Dy, and only the DFT relaxation tells the two apart. There Dy is trivalent, with its 4f electrons held in the core, so their levels are left out of the gap.", "check_against_measurements": "This method missed its check: for six elements, differences between mean shifts were 0.32 V off, where 0.25 was allowed and predicting no change gives 0.44. That supports a large change's direction, and not its size. The other quantities are unchecked. Measured with Dy alone, in other stacks: about −0.25 V from a 1 nm cap, of which an unknown share reached the interface (Van Elshocht et al., Journal of Vacuum Science and Technology B 27, 209, 2009). No measured shift was compared for Lu.", "limits": "There is no silicon channel, gate metal or fixed charge, and the layer was put at the interface by hand. The potentials have no explicit long-range electrostatics. PET-MAD's energies favour large dipoles more than r²SCAN's do, so it probably exaggerates differences between layers. The slab's free faces can set its gap. The melt's height is fixed by an assumed volume for each oxide, which the added thickness mostly repeats.", "note": "This is one small glass. Its step scatters from glass to glass by 0.6 to 1.2 V, depending on the layer, so only the mean of many is a prediction. A state's shares are as our DFT code divides it among the atoms, and another division would give other shares.", "caution": "Some of these results are doubtful; see the notes after them.", "zero_of_the_shifts": "The blank only adds HfO₂ to HfO₂, which should shift nothing, yet its vacuum step lies 0.26 ± 0.05 V from that of the stack with no layer, for an unknown cause. So the zero of these shifts is unsure by about that much, and those from the blank were mostly more negative than the measured ones.", "threshold_shift_of_all_cells_V": {"mean": -0.38, "standard_error": 0.07, "cells": 128, "mean_from_the_stack_with_no_layer": -0.116}, "r2SCAN": {"vacuum_step_hafnia_less_silica_eV": -1.274, "slab_gap_eV": 4.049, "highest_filled_state_shares": {"O": 0.96, "Si": 0.03, "Hf": 0.0, "Dy": 0.01, "Lu": 0.0}, "lowest_empty_state_shares": {"O": 0.51, "Si": 0.02, "Hf": 0.32, "Dy": 0.15, "Lu": 0.01}, "threshold_shift_V": 0.506, "largest_force_left_eV_per_angstrom": 0.115, "dopants": {"Dy": {"effective_coordination_number": 5.32, "oxygen_bond_angstrom": 2.27, "share_of_its_oxygens_on_Si": 0.52, "share_of_its_oxygens_on_Hf": 0.56}, "Lu": {"effective_coordination_number": 5.62, "oxygen_bond_angstrom": 2.191, "share_of_its_oxygens_on_Si": 0.42, "share_of_its_oxygens_on_Hf": 0.58}}, "Si_O_Si_bridges": 41, "oxygens_on_one_Si": 14, "O_O_bonds": 0}, "structure_from_the_learned_potentials": {"cell_angstrom": [10.5, 10.5, 29.0], "elements": "O Si Si O O Si Si O O Si O O O O O O Si Si O O O O O Si O O O O O Si O O Si Si Si O O O O O Si O Si O O Si O Si O O O O O O Si Si Si O Si O Si O O O O O Si Si Si O O O O O Hf O O O O O Hf O Hf O Hf O O O O Hf O O O O O Hf O Hf Hf O Hf O O Hf Hf O O O O Hf O O Hf O O Hf Hf O Hf Hf O Hf Hf O O O Hf O O O O Hf O Hf O O Hf Hf O O O O O O O O O O O Dy Dy O O Dy O O O Dy Dy Dy O Lu O Lu", "tags": "10001001011011011111001100001111101001110010110010011001110010110010011122221221212122121122222112222121121211221221121211111121211221122211111111111111111111111111", "positions_angstrom": [[2.412, 2.161, 10.513], [0.858, 0.258, 6.495], [0.683, 7.931, 6.147], [0.767, 7.976, 7.778], [7.088, 2.659, 12.604], [5.648, 7.048, 6.402], [1.409, 3.101, 6.56], [4.248, 5.385, 12.901], [6.904, 7.275, 5.35], [3.271, 1.12, 11.41], [8.87, 9.283, 13.064], [8.52, 2.298, 8.023], [3.97, 1.9, 12.616], [6.564, 10.026, 11.951], [2.857, 6.079, 7.867], [2.097, 0.058, 11.878], [0.314, 6.791, 12.503], [6.053, 0.087, 10.472], [7.499, 7.636, 11.406], [0.828, 8.386, 12.396], [10.346, 3.455, 6.302], [1.143, 9.414, 5.613], [10.26, 0.634, 15.256], [1.232, 9.382, 11.183], [4.306, 6.373, 5.746], [8.108, 4.556, 6.801], [7.948, 8.412, 7.434], [8.141, 2.042, 5.55], [4.317, 8.161, 15.68], [7.73, 2.634, 9.42], [1.74, 6.0, 12.504], [1.646, 4.822, 9.93], [3.273, 6.491, 12.24], [8.178, 8.204, 5.814], [3.51, 8.989, 14.46], [1.36, 10.481, 8.018], [1.685, 6.778, 5.619], [4.46, 0.362, 10.596], [6.325, 9.398, 9.422], [10.17, 6.758, 13.985], [8.206, 0.493, 6.103], [6.148, 6.028, 7.55], [8.266, 3.604, 12.065], [6.993, 0.261, 7.198], [2.132, 2.874, 15.432], [7.454, 8.712, 12.633], [1.627, 2.932, 8.147], [8.802, 3.104, 6.626], [2.077, 8.715, 9.942], [5.395, 8.51, 7.131], [6.852, 3.969, 9.052], [8.773, 2.976, 10.607], [3.548, 6.568, 10.623], [9.749, 0.4, 6.617], [2.838, 5.842, 6.273], [2.347, 3.387, 9.499], [8.281, 6.318, 10.839], [7.638, 5.086, 11.649], [6.639, 9.308, 7.866], [1.596, 1.596, 5.927], [8.741, 1.098, 15.631], [2.412, 4.269, 5.987], [3.595, 7.845, 13.184], [6.795, 1.399, 9.911], [9.667, 7.594, 5.624], [8.064, 9.692, 5.108], [3.031, 5.589, 9.415], [0.899, 9.18, 8.868], [7.376, 5.182, 8.118], [8.208, 6.114, 9.209], [9.488, 3.925, 13.068], [3.817, 4.128, 9.292], [4.541, 6.602, 22.08], [4.211, 8.352, 23.891], [3.062, 10.102, 23.465], [7.02, 4.852, 23.845], [2.501, 6.804, 17.647], [9.464, 8.355, 23.888], [7.062, 10.106, 21.886], [8.5, 4.317, 17.01], [0.398, 1.352, 22.359], [3.109, 8.263, 19.658], [5.655, 4.852, 22.367], [5.89, 10.155, 17.83], [3.065, 3.102, 23.463], [1.767, 4.858, 23.841], [0.681, 2.87, 18.215], [7.068, 6.596, 21.884], [6.033, 2.919, 17.966], [3.93, 8.124, 17.756], [4.538, 3.102, 22.072], [4.537, 10.105, 22.081], [9.789, 6.606, 22.075], [1.766, 1.352, 23.831], [9.463, 4.858, 23.892], [2.074, 10.038, 19.72], [0.726, 10.254, 18.051], [8.318, 6.603, 23.468], [5.653, 1.355, 22.37], [9.461, 1.348, 23.887], [8.316, 3.104, 23.473], [5.813, 8.312, 20.313], [1.813, 3.106, 21.879], [9.85, 1.292, 18.765], [2.46, 4.394, 16.919], [7.068, 3.103, 21.887], [0.642, 8.456, 20.137], [9.789, 3.106, 22.083], [0.762, 1.287, 20.281], [4.682, 1.275, 18.42], [9.783, 10.103, 22.07], [7.022, 8.352, 23.837], [6.789, 3.548, 16.133], [1.813, 10.1, 21.878], [1.817, 6.602, 21.879], [6.963, 3.391, 19.752], [6.615, 6.628, 19.556], [4.207, 1.357, 23.891], [9.8, 8.541, 18.4], [3.065, 6.602, 23.466], [2.767, 4.74, 19.02], [2.075, 2.966, 19.74], [1.736, 6.551, 19.594], [8.605, 1.078, 17.234], [0.612, 4.744, 20.234], [7.861, 8.075, 18.625], [0.404, 4.857, 22.364], [6.677, 8.137, 13.978], [1.77, 8.354, 23.835], [8.069, 5.22, 19.42], [5.592, 7.026, 17.821], [8.316, 10.102, 23.467], [7.019, 1.357, 23.846], [9.834, 4.619, 18.433], [9.046, 10.142, 19.508], [4.209, 4.848, 23.886], [0.402, 8.356, 22.36], [5.651, 8.354, 22.367], [10.435, 6.616, 18.578], [3.31, 1.245, 19.965], [5.676, 4.889, 20.233], [6.002, 1.434, 20.092], [1.995, 9.363, 14.973], [7.006, 5.22, 15.102], [8.847, 2.84, 19.458], [9.866, 6.492, 11.247], [0.55, 4.912, 16.615], [3.204, 2.518, 17.773], [5.329, 2.63, 15.095], [6.045, 1.134, 13.656], [5.314, 6.412, 14.546], [7.527, 0.125, 15.113], [9.271, 8.589, 16.414], [7.036, 8.881, 16.351], [3.865, 5.052, 15.684], [10.444, 9.659, 10.141], [3.295, 10.205, 17.818], [3.633, 3.503, 14.034], [1.872, 0.846, 16.24], [9.464, 4.822, 14.985], [4.344, 10.317, 14.277], [6.991, 9.934, 19.713], [8.267, 2.573, 15.146], [10.3, 8.986, 14.536]]}, "structure_after_r2SCAN": {"cell_angstrom": [10.5, 10.5, 29.0], "elements": "O Si Si O O Si Si O O Si O O O O O O Si Si O O O O O Si O O O O O Si O O Si Si Si O O O O O Si O Si O O Si O Si O O O O O O Si Si Si O Si O Si O O O O O Si Si Si O O O O O Hf O O O O O Hf O Hf O Hf O O O O Hf O O O O O Hf O Hf Hf O Hf O O Hf Hf O O O O Hf O O Hf O O Hf Hf O Hf Hf O Hf Hf O O O Hf O O O O Hf O Hf O O Hf Hf O O O O O O O O O O O Dy Dy O O Dy O O O Dy Dy Dy O Lu O Lu", "tags": "10001001011011011111001100001111101001110010110010011001110010110010011122221221212122121122222112222121121211221221121211111121211221122211111111111111111111111111", "positions_angstrom": [[2.426, 2.126, 10.456], [0.858, 0.258, 6.495], [0.683, 7.931, 6.147], [0.767, 7.976, 7.778], [7.072, 2.714, 12.498], [5.648, 7.048, 6.402], [1.409, 3.101, 6.56], [4.291, 5.427, 12.806], [6.904, 7.275, 5.35], [3.286, 1.1, 11.36], [8.9, 9.281, 12.967], [8.52, 2.298, 8.023], [4.015, 1.919, 12.514], [6.575, 10.031, 11.916], [2.857, 6.079, 7.867], [2.103, 0.067, 11.862], [0.347, 6.787, 12.44], [6.053, 0.077, 10.441], [7.528, 7.65, 11.341], [0.863, 8.379, 12.363], [10.346, 3.455, 6.302], [1.143, 9.414, 5.613], [10.225, 0.655, 15.125], [1.24, 9.395, 11.163], [4.306, 6.373, 5.746], [8.108, 4.556, 6.801], [7.948, 8.412, 7.434], [8.141, 2.042, 5.55], [4.296, 8.198, 15.564], [7.724, 2.631, 9.408], [1.777, 6.001, 12.456], [1.681, 4.804, 9.943], [3.296, 6.525, 12.166], [8.178, 8.204, 5.814], [3.506, 9.035, 14.352], [1.36, 10.481, 8.018], [1.685, 6.778, 5.619], [4.452, 0.311, 10.547], [6.346, 9.376, 9.42], [10.173, 6.749, 13.905], [8.206, 0.493, 6.103], [6.148, 6.028, 7.55], [8.298, 3.61, 12.001], [6.993, 0.261, 7.198], [2.078, 2.929, 15.253], [7.471, 8.722, 12.57], [1.627, 2.932, 8.147], [8.802, 3.104, 6.626], [2.093, 8.734, 9.929], [5.395, 8.51, 7.131], [6.852, 3.969, 9.052], [8.801, 2.968, 10.559], [3.573, 6.591, 10.553], [9.749, 0.4, 6.617], [2.838, 5.842, 6.273], [2.37, 3.375, 9.481], [8.324, 6.338, 10.793], [7.702, 5.111, 11.617], [6.639, 9.308, 7.866], [1.596, 1.596, 5.927], [8.692, 1.095, 15.478], [2.412, 4.269, 5.987], [3.596, 7.886, 13.088], [6.778, 1.4, 9.891], [9.667, 7.594, 5.624], [8.064, 9.692, 5.108], [3.051, 5.572, 9.394], [0.899, 9.18, 8.868], [7.376, 5.182, 8.118], [8.233, 6.115, 9.173], [9.539, 3.888, 12.987], [3.838, 4.115, 9.262], [4.49, 6.613, 21.886], [4.16, 8.362, 23.697], [3.012, 10.113, 23.271], [6.969, 4.863, 23.651], [2.493, 6.85, 17.49], [9.413, 8.366, 23.694], [7.012, 10.116, 21.692], [8.459, 4.279, 16.873], [0.348, 1.363, 22.165], [3.056, 8.284, 19.509], [5.604, 4.862, 22.173], [5.825, 10.15, 17.651], [3.014, 3.112, 23.269], [1.717, 4.868, 23.647], [0.642, 2.856, 18.004], [7.018, 6.607, 21.69], [5.981, 2.935, 17.806], [3.934, 8.164, 17.64], [4.488, 3.113, 21.878], [4.486, 10.116, 21.887], [9.739, 6.616, 21.882], [1.715, 1.363, 23.637], [9.412, 4.868, 23.698], [2.024, 10.061, 19.544], [0.68, 10.272, 17.874], [8.268, 6.613, 23.274], [5.603, 1.365, 22.176], [9.41, 1.359, 23.693], [8.266, 3.114, 23.28], [5.74, 8.316, 20.103], [1.762, 3.117, 21.685], [9.801, 1.309, 18.573], [2.41, 4.402, 16.744], [7.018, 3.113, 21.693], [0.594, 8.478, 19.957], [9.738, 3.117, 21.889], [0.712, 1.303, 20.09], [4.638, 1.295, 18.246], [9.732, 10.113, 21.876], [6.971, 8.363, 23.643], [6.743, 3.567, 15.989], [1.762, 10.11, 21.684], [1.767, 6.612, 21.685], [6.927, 3.401, 19.576], [6.581, 6.636, 19.372], [4.157, 1.367, 23.697], [9.759, 8.561, 18.248], [3.014, 6.612, 23.272], [2.721, 4.748, 18.835], [2.017, 2.975, 19.556], [1.7, 6.572, 19.402], [8.521, 1.066, 17.078], [0.575, 4.735, 20.041], [7.829, 8.085, 18.47], [0.353, 4.867, 22.17], [6.694, 8.132, 13.902], [1.719, 8.365, 23.642], [8.031, 5.23, 19.252], [5.579, 7.016, 17.619], [8.266, 10.112, 23.273], [6.968, 1.367, 23.652], [9.793, 4.632, 18.276], [9.006, 10.168, 19.345], [4.159, 4.859, 23.692], [0.352, 8.366, 22.166], [5.6, 8.364, 22.173], [10.391, 6.633, 18.422], [3.263, 1.272, 19.792], [5.635, 4.902, 20.04], [5.951, 1.441, 19.906], [1.995, 9.406, 14.869], [6.993, 5.248, 14.988], [8.809, 2.847, 19.295], [9.915, 6.51, 11.17], [0.501, 4.954, 16.48], [3.155, 2.517, 17.574], [5.268, 2.666, 14.96], [6.046, 1.183, 13.554], [5.286, 6.434, 14.48], [7.498, 0.107, 14.952], [9.239, 8.599, 16.273], [7.014, 8.876, 16.198], [3.838, 5.071, 15.547], [10.444, 9.661, 10.137], [3.242, 10.225, 17.667], [3.593, 3.546, 13.875], [1.83, 0.9, 16.111], [9.413, 4.839, 14.871], [4.345, 10.35, 14.151], [6.951, 9.945, 19.527], [8.191, 2.562, 14.993], [10.318, 8.992, 14.45]]}, "notes_on_the_results": {"known_limit": "Where our DFT code holds a lanthanide's 4f shell in the core, it uses pslibrary's PAW files with an added f projector. That projector was set by agreement with VASP, so a repeat in VASP isn't wholly independent. "}, "run_times": ["melt and quench of 2 cells with the learned potential PET-MAD, 64 runs (164 atoms): 1,991 to 6,834 s each on 4 vCPUs (AMD EPYC, Intel Xeon).", "r²SCAN relaxation in our DFT code, 128 runs (164 atoms): 151 to 884 s each on 16 vCPUs (AMD EPYC, Intel Xeon).", "HSE06 single point in our DFT code, 4 runs (164 atoms): 485 to 964 s each on 16 vCPUs (AMD EPYC, Intel Xeon)."]}